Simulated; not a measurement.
{"formula": "CaP3O9", "space_group": "C222_1", "property": "magnetic ground state among collinear orders", "method": {"name": "r²SCAN", "program": "dft", "known_error": "On insulators without a U in our tests, it told rightly whether a magnet has a net moment or is an antiferromagnet in 124 of 135, missed measured ordered moments by 0.4 μB on average, and gave an order to 9 of 22 that really have none. Its competing phases and elements may have used any of our builds. Put on one zero, their energies agreed within 0.13 meV per atom in nine of ten, but about one magnetic run in fifty ended in another state."}, "notes": ["The moments are spins alone, and a site's is that within a sphere whose radius is about 0.4 of its atom's shortest bond.", "A label such as O2 counts that element's sites, in the structure's order.", "By the formula's charges, its anions' p bands have holes, which r²SCAN tends to spread too far. A real crystal would probably trap those, on single anions or between two, and so have a wider gap."], "caution": "Some of these results are doubtful; see the notes after them.", "structure": {"cell": {"a": 8.605, "b": 11.116, "c": 7.277}, "sites": [["Ca", "4a", 0.1097, 0, 0], ["P", "4a", 0.7557, 0, 0], ["P", "8c", 0.0089, 0.3319, 0.4539], ["O", "4b", 0, 0.3821, 0.25], ["O", "8c", 0.0069, 0.1998, 0.0354], ["O", "8c", 0.1382, 0.3919, 0.9548], ["O", "8c", 0.1538, 0.3849, 0.5375], ["O", "8c", 0.1544, 0.0215, 0.6712]], "relaxed_in": "r²SCAN", "starting_structure": "a calculated one from the Alexandria database"}, "values": {"magnetic_order": "ferromagnetic", "kind_of_order_is_decided_in_this_method": false, "net_moment_μB_per_formula_unit": 1.0, "magnetisation_T": 0.067, "site_moments_μB": {"O2": 0.11, "O4": 0.24}, "list_of_orders": [{"order": "parallel spins", "energy_meV_per_magnetic_atom": 0}, {"order": "spins opposed in all of the O4–O4 pairs at 4.07 Å and all at 5.00 Å", "energy_meV_per_magnetic_atom": 0.3}, {"order": "spins opposed in none of the O4–O4 pairs at 4.07 Å and half at 5.00 Å", "energy_meV_per_magnetic_atom": 0.7}, {"order": "spins opposed in all of the O4–O4 pairs at 4.07 Å and half at 5.00 Å", "energy_meV_per_magnetic_atom": 0.9}]}, "ground_state": {"method": "r²SCAN", "program": "dft", "energy_above_hull_meV_per_atom": 89}, "notes_on_the_results": {"notes": ["By their coarse meshes of k-points, the list's energies can be several meV off.", "The magnetic order is undecided, since the lowest states are too close to rank with confidence. One of them has opposed spins and no net moment, and the values are for another.", "This is the lowest state found from 13 collinear starts. The list's distances and energies, per magnetic atom, are from rougher runs with fewer k-points, on the structure relaxed from parallel spins. With the full k-points, and relaxed only where that promised a gain, the best other state lies 0.3 meV per magnetic atom higher. In the rougher runs, an opposed order at +1.6 meV per magnetic atom has a gap in r²SCAN that is 0.13 eV wider than parallel spins'. The list leaves out further states, from +1.4 up. The atoms that count as magnetic here are 2/9 of the O."]}}